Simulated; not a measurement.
{"material": "amorphous SiO₂/largely crystalline HfO₂ with an oxide layer of 50% Ba and 50% P", "family": "dipole layers between amorphous silica and largely crystalline hafnia", "design": {"dopant": "P", "codopant": "Ba", "share": 50}, "added_cations_1e14_per_cm2": {"Ba": 3.63, "P": 3.63}, "method": "Learned potentials made this structure. NEP89 quenched the two films, and PET-MAD relaxed them, and then, with every mass set to 25 u, melted the middle of the stack at 5000 K, held it at 3200 K for 4.5 ps, cooled it to 1400 K in 9 ps and then to 100 K, and relaxed it. r²SCAN at 500 eV (PAW, Γ point, dipole correction) then relaxed it for up to 12 steps, towards 0.12 eV/Å. Atoms tagged 0 stayed where the potentials put them, and those tagged 2 moved as one body. The undoped stacks' and crystalline oxides' values were calculated beforehand in the DFT code, with the same PAW files. A threshold shift is the vacuum step of a blank, which is the same stack with a layer of HfO₂, less this stack's. In trials with P alone, no chain of bonds joined the silica to the hafnia in 3 of 16 cells. The shift of such a cell is that of two separate faces with the oxide between them, and not of a bonded gate stack.", "check_against_measurements": "This method missed its check: for six elements, differences between mean shifts were 0.32 V off, where 0.25 was allowed and predicting no change gives 0.44. That supports a large change's direction, and not its size. The other quantities are unchecked. No measured shift was compared for Ba. No measured shift was compared for P.", "limits": "There is no silicon channel, gate metal or fixed charge, and the layer was put at the interface by hand. The potentials have no explicit long-range electrostatics. PET-MAD's energies favour large dipoles more than r²SCAN's do, so it probably exaggerates differences between layers. The slab's free faces can set its gap. The melt's height is fixed by an assumed volume for each oxide, which the added thickness mostly repeats.", "note": "This is one small glass. Its step scatters from glass to glass by 0.6 to 1.2 V, depending on the layer, so only the mean of many is a prediction. A state's shares are as the DFT code divides it among the atoms, and another division would give other shares.", "zero_of_the_shifts": "The blank only adds HfO₂ to HfO₂, which should shift nothing, yet its vacuum step lies 0.26 ± 0.05 V from that of the stack with no layer, for an unknown cause. So the zero of these shifts is unsure by about that much, and those from the blank were mostly more negative than the measured ones.", "threshold_shift_of_all_cells_V": {"mean": -0.84, "standard_error": 0.082, "cells": 128, "mean_from_the_stack_with_no_layer": -0.575}, "r2SCAN": {"vacuum_step_hafnia_less_silica_eV": -0.952, "slab_gap_eV": 4.028, "highest_filled_state_shares": {"Si": 0.06, "O": 0.94, "Hf": 0.0, "P": 0.0, "Ba": 0.0}, "lowest_empty_state_shares": {"Si": 0.0, "O": 0.39, "Hf": 0.61, "P": 0.0, "Ba": 0.0}, "threshold_shift_V": -0.009, "largest_force_left_eV_per_angstrom": 0.135, "dopants": {"Ba": {"effective_coordination_number": 5.76, "oxygen_bond_angstrom": 2.7, "share_of_its_oxygens_on_Si": 0.37, "share_of_its_oxygens_on_Hf": 0.47}, "P": {"effective_coordination_number": 3.92, "oxygen_bond_angstrom": 1.538, "share_of_its_oxygens_on_Si": 0.0, "share_of_its_oxygens_on_Hf": 0.75}}, "Si_O_Si_bridges": 45, "oxygens_on_one_Si": 5, "O_O_bonds": 0}, "structure_from_the_learned_potentials": {"cell_angstrom": [10.5, 10.5, 30.0], "elements": "Si O Si O O Si Si O Si O O O O Si O Si O O O O Si O Si O O Si Si Si O O O O Si O O Si O O O Si O O O Si O Si O O O O O O O Si Si O O O O O O O Si Si Si O Si O O Si O O Hf Hf Hf Hf Hf O O O Hf Hf O Hf Hf O O O O O O Hf O O O O O O Hf Hf O Hf O O O O O O Hf O O O Hf O Hf O Hf Hf O O O O O Hf O Hf O O O O O Hf Hf O Hf Hf O O O O O O O O O P O Ba P O O O O Ba O Ba P P O O O O O Ba O O", "tags": "1111001010010000000001011110000101010010101000101011001100011111111100112221222221112211211212121111121211121212221211212212121212211221211121221111111111111111111111", "positions_angstrom": [[7.077, 4.763, 9.139], [7.605, 0.389, 13.198], [0.92, 1.941, 11.206], [9.801, 1.722, 12.138], [0.617, 8.298, 5.793], [5.634, 7.336, 8.474], [6.026, 3.541, 11.697], [6.863, 6.361, 8.924], [8.622, 0.331, 12.001], [8.092, 10.269, 7.87], [0.619, 5.64, 5.929], [4.991, 8.161, 9.706], [3.835, 1.949, 5.303], [0.667, 4.243, 6.759], [4.625, 6.351, 7.648], [8.202, 0.136, 6.275], [4.425, 3.103, 7.545], [7.179, 9.641, 5.463], [0.771, 4.534, 8.358], [8.822, 2.155, 8.504], [4.677, 1.736, 8.383], [5.94, 4.05, 10.099], [8.435, 2.931, 7.137], [2.543, 9.341, 9.75], [5.768, 4.591, 12.863], [2.367, 6.744, 11.742], [3.832, 1.338, 11.253], [1.352, 7.004, 6.389], [7.817, 1.752, 6.152], [5.42, 7.312, 5.302], [9.778, 3.491, 6.437], [10.478, 8.697, 10.039], [3.579, 0.453, 5.946], [9.401, 4.63, 12.398], [2.006, 3.444, 6.326], [3.87, 8.928, 10.572], [9.753, 10.49, 5.795], [1.272, 7.04, 8.023], [3.547, 7.863, 11.737], [5.799, 8.831, 5.868], [4.402, 10.29, 11.33], [2.869, 7.014, 5.841], [2.362, 1.456, 11.968], [7.788, 0.97, 8.918], [6.238, 1.427, 8.707], [0.658, 9.84, 6.291], [8.382, 4.752, 10.064], [2.009, 0.063, 5.736], [10.48, 6.098, 10.196], [0.725, 9.852, 7.9], [8.086, 0.446, 10.444], [7.512, 2.874, 11.831], [3.978, 0.544, 7.524], [3.627, 3.347, 6.149], [10.1, 8.199, 11.533], [0.701, 0.742, 10.129], [5.976, 8.555, 7.461], [4.214, 4.76, 5.55], [7.401, 4.099, 7.66], [2.581, 5.916, 13.124], [0.992, 7.587, 12.177], [3.779, 1.802, 9.72], [9.274, 5.582, 11.089], [1.177, 5.871, 9.179], [8.872, 3.095, 12.699], [4.886, 2.34, 11.984], [1.004, 9.797, 9.461], [8.889, 7.081, 11.694], [4.566, 9.791, 5.385], [4.319, 6.324, 6.045], [0.922, 3.456, 10.974], [2.413, 6.051, 10.259], [6.799, 4.426, 23.166], [9.387, 2.673, 24.265], [4.136, 9.675, 24.258], [3.172, 5.969, 20.077], [9.389, 9.672, 24.262], [8.24, 0.926, 24.69], [5.39, 6.174, 22.682], [2.669, 6.175, 22.878], [1.553, 4.426, 23.169], [8.13, 6.091, 20.6], [4.198, 6.765, 18.4], [8.039, 2.707, 20.603], [9.386, 6.172, 24.264], [5.43, 4.428, 24.641], [1.84, 0.98, 20.997], [9.208, 4.176, 19.851], [0.18, 7.928, 24.631], [4.878, 9.305, 19.649], [8.695, 3.07, 14.264], [1.553, 7.926, 23.161], [10.196, 9.37, 19.884], [8.239, 4.426, 24.693], [2.346, 7.828, 20.83], [0.18, 4.421, 24.639], [5.464, 2.939, 16.472], [7.188, 5.741, 18.887], [2.016, 7.259, 14.607], [9.226, 5.088, 18.026], [9.46, 1.251, 20.356], [6.802, 7.921, 23.163], [1.684, 6.065, 18.935], [2.666, 2.678, 22.881], [7.013, 0.836, 21.064], [7.851, 4.07, 17.062], [6.737, 2.506, 19.085], [0.142, 2.668, 22.683], [3.202, 2.756, 20.37], [7.92, 6.172, 22.871], [9.642, 6.755, 19.408], [5.387, 2.684, 22.682], [6.803, 0.926, 23.163], [2.666, 9.676, 22.87], [8.368, 9.778, 20.62], [5.429, 0.927, 24.63], [5.834, 0.473, 19.15], [0.62, 0.664, 19.418], [8.24, 7.918, 24.69], [7.039, 4.429, 21.154], [7.915, 2.677, 22.876], [2.99, 7.929, 24.688], [7.563, 9.991, 18.915], [4.137, 2.677, 24.268], [2.047, 9.709, 19.042], [1.55, 0.925, 23.164], [0.402, 8.212, 17.172], [2.989, 0.924, 24.689], [2.864, 8.838, 14.359], [0.138, 9.677, 22.677], [5.43, 7.926, 24.634], [3.32, 9.781, 20.634], [6.064, 4.21, 18.12], [2.989, 4.429, 24.698], [4.138, 6.176, 24.267], [0.859, 7.877, 19.117], [5.389, 9.671, 22.675], [1.759, 2.568, 18.894], [8.82, 9.011, 15.905], [4.337, 4.189, 19.457], [0.145, 6.171, 22.684], [2.306, 4.419, 21.082], [0.18, 0.921, 24.637], [7.912, 9.673, 22.881], [0.248, 1.448, 17.478], [9.777, 7.897, 16.138], [4.211, 1.424, 18.017], [3.606, 3.591, 14.306], [4.921, 1.498, 16.645], [2.158, 2.788, 16.33], [7.507, 7.944, 21.061], [9.078, 6.577, 16.586], [5.119, 7.857, 16.236], [7.435, 5.353, 14.746], [9.627, 9.566, 12.244], [5.26, 9.543, 14.275], [1.159, 2.736, 17.418], [4.408, 6.703, 16.873], [4.207, 1.136, 15.361], [0.022, 7.485, 14.84], [6.106, 0.51, 16.91], [4.335, 1.124, 20.585], [0.256, 3.971, 17.376], [8.473, 1.102, 15.871], [3.022, 6.43, 16.156], [5.235, 5.401, 16.6]]}, "structure_after_r2SCAN": {"cell_angstrom": [10.5, 10.5, 30.0], "elements": "Si O Si O O Si Si O Si O O O O Si O Si O O O O Si O Si O O Si Si Si O O O O Si O O Si O O O Si O O O Si O Si O O O O O O O Si Si O O O O O O O Si Si Si O Si O O Si O O Hf Hf Hf Hf Hf O O O Hf Hf O Hf Hf O O O O O O Hf O O O O O O Hf Hf O Hf O O O O O O Hf O O O Hf O Hf O Hf Hf O O O O O Hf O Hf O O O O O Hf Hf O Hf Hf O O O O O O O O O P O Ba P O O O O Ba O Ba P P O O O O O Ba O O", "tags": "1111001010010000000001011110000101010010101000101011001100011111111100112221222221112211211212121111121211121212221211212212121212211221211121221111111111111111111111", "positions_angstrom": [[7.067, 4.761, 9.118], [7.545, 0.425, 13.158], [0.913, 1.928, 11.182], [9.79, 1.701, 12.084], [0.617, 8.298, 5.793], [5.634, 7.336, 8.474], [6.023, 3.532, 11.623], [6.863, 6.361, 8.924], [8.583, 0.338, 11.985], [8.092, 10.269, 7.87], [0.619, 5.64, 5.929], [4.965, 8.156, 9.698], [3.835, 1.949, 5.303], [0.667, 4.243, 6.759], [4.625, 6.351, 7.648], [8.202, 0.136, 6.275], [4.425, 3.103, 7.545], [7.179, 9.641, 5.463], [0.771, 4.534, 8.358], [8.822, 2.155, 8.504], [4.677, 1.736, 8.383], [5.925, 4.018, 10.028], [8.435, 2.931, 7.137], [2.477, 9.272, 9.772], [5.748, 4.644, 12.714], [2.312, 6.803, 11.761], [3.819, 1.345, 11.231], [1.352, 7.004, 6.389], [7.817, 1.752, 6.152], [5.42, 7.312, 5.302], [9.778, 3.491, 6.437], [10.339, 8.744, 9.981], [3.579, 0.453, 5.946], [9.42, 4.629, 12.325], [2.006, 3.444, 6.326], [3.834, 8.912, 10.565], [9.753, 10.49, 5.795], [1.272, 7.04, 8.023], [3.549, 7.869, 11.762], [5.799, 8.831, 5.868], [4.372, 10.29, 11.291], [2.869, 7.014, 5.841], [2.353, 1.458, 11.942], [7.788, 0.97, 8.918], [6.238, 1.427, 8.707], [0.658, 9.84, 6.291], [8.375, 4.737, 10.029], [2.009, 0.063, 5.736], [10.445, 6.132, 10.133], [0.725, 9.852, 7.9], [8.063, 0.437, 10.429], [7.517, 2.887, 11.777], [3.978, 0.544, 7.524], [3.627, 3.347, 6.149], [10.026, 8.22, 11.481], [0.702, 0.737, 10.106], [5.976, 8.555, 7.461], [4.214, 4.76, 5.55], [7.401, 4.099, 7.66], [2.421, 5.991, 13.155], [0.96, 7.689, 12.045], [3.757, 1.807, 9.7], [9.265, 5.589, 11.032], [1.183, 5.872, 9.18], [8.898, 3.089, 12.62], [4.903, 2.328, 11.936], [0.956, 9.779, 9.461], [8.839, 7.071, 11.641], [4.566, 9.791, 5.385], [4.319, 6.324, 6.045], [0.903, 3.443, 10.948], [2.388, 6.059, 10.289], [6.615, 4.339, 22.75], [9.202, 2.586, 23.849], [3.952, 9.588, 23.842], [3.131, 5.817, 19.814], [9.204, 9.585, 23.846], [8.056, 0.839, 24.274], [5.206, 6.087, 22.266], [2.484, 6.088, 22.461], [1.368, 4.339, 22.753], [8.14, 6.011, 20.289], [4.48, 6.307, 18.145], [7.883, 2.624, 20.198], [9.202, 6.084, 23.848], [5.246, 4.341, 24.225], [1.662, 0.869, 20.6], [9.113, 4.049, 19.492], [-0.004, 7.841, 24.215], [4.719, 9.222, 19.251], [8.74, 3.087, 14.18], [1.369, 7.839, 22.745], [10.005, 9.266, 19.281], [8.054, 4.339, 24.277], [2.173, 7.735, 20.489], [-0.005, 4.334, 24.223], [5.023, 3.05, 16.366], [7.205, 5.728, 18.574], [1.843, 7.28, 14.718], [9.061, 4.992, 17.695], [9.301, 1.138, 19.905], [6.618, 7.834, 22.747], [1.826, 6.043, 18.499], [2.481, 2.591, 22.465], [6.855, 0.751, 20.65], [7.662, 4.005, 16.757], [6.554, 2.503, 18.722], [-0.043, 2.581, 22.267], [3.01, 2.632, 20.077], [7.736, 6.085, 22.455], [9.704, 6.594, 19.124], [5.203, 2.597, 22.266], [6.619, 0.839, 22.747], [2.481, 9.589, 22.454], [8.222, 9.699, 20.146], [5.245, 0.84, 24.214], [5.647, 0.438, 18.789], [0.479, 0.558, 18.987], [8.055, 7.831, 24.274], [6.934, 4.371, 20.753], [7.731, 2.59, 22.46], [2.805, 7.842, 24.272], [7.358, 9.935, 18.484], [3.952, 2.59, 23.851], [1.925, 9.602, 18.667], [1.366, 0.838, 22.747], [0.619, 7.859, 16.66], [2.805, 0.837, 24.273], [2.687, 8.821, 14.348], [-0.046, 9.59, 22.261], [5.246, 7.839, 24.218], [3.181, 9.692, 20.265], [5.881, 4.32, 17.843], [2.805, 4.342, 24.282], [3.954, 6.089, 23.851], [0.838, 7.754, 18.766], [5.204, 9.584, 22.258], [1.583, 2.529, 18.572], [8.991, 9.101, 15.883], [4.213, 4.028, 19.268], [-0.039, 6.084, 22.268], [2.086, 4.342, 20.694], [-0.005, 0.834, 24.221], [7.728, 9.586, 22.465], [0.194, 1.372, 17.074], [9.742, 7.826, 15.85], [3.905, 1.27, 17.721], [3.573, 3.765, 14.139], [4.628, 1.554, 16.389], [2.077, 2.827, 16.045], [7.435, 7.855, 20.659], [8.951, 6.607, 16.388], [5.053, 7.997, 16.234], [7.562, 5.436, 14.409], [9.549, 9.556, 12.241], [5.084, 9.577, 14.169], [1.044, 2.7, 17.086], [4.531, 6.657, 16.619], [4.02, 1.217, 15.049], [-0.252, 7.381, 14.458], [5.892, 0.65, 16.585], [4.177, 1.012, 20.272], [0.083, 3.884, 17.014], [8.322, 1.142, 15.748], [3.135, 6.355, 15.981], [5.464, 5.52, 16.093]]}, "run_times": ["melt and quench of 2 cells with the learned potential PET-MAD, 64 runs (166 atoms): 2,567 to 7,205 s each on 4 vCPUs (AMD EPYC, Intel Xeon).", "r²SCAN relaxation, 128 runs (166 atoms): 124 to 1,775 s each on 16 vCPUs (AMD EPYC, Intel Xeon).", "HSE06 single point, 4 runs (166 atoms): 391 to 830 s each on 16 vCPUs (AMD EPYC)."]}